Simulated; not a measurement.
{"formula": "NaHgAlCl6", "space_group": "C2", "property": "band gap", "method": {"name": "HSE06, without phonons or spin–orbit coupling, but for the values that name the coupling", "program": "dft"}, "notes": ["HSE06's band edges were sought on its k-mesh, at points where the ground state's bands lie at or near their edges, and where its own levels pointed to a narrower gap. So a place that symmetry doesn't fix is usually taken from those bands, and is only rough.", "The change that spin–orbit coupling makes to the gap is from HSE06 made self-consistent with it.", "Coordinates of k are in the reciprocal axes of the conventional cell."], "caution": "The crystal's structure or ground state is in some doubt; see the notes after the results.", "values": {"band_gap_eV": 4.85, "gap_type": "indirect", "valence_top_at": "near k = (0.52, 0, 0.11)", "conduction_bottom_at": "Γ", "least_direct_gap_eV": 5.03, "least_direct_gap_at": "Γ", "band_gap_with_spin_orbit_eV": 4.84, "least_direct_gap_with_spin_orbit_eV": 5.02}, "structure": {"cell": {"a": 6.491, "b": 13.791, "c": 5.843, "beta": 100.05}, "sites": [["Na", "2a", 0, 0, 0], ["Hg", "2b", 0, 0.34, 0.5], ["Al", "2a", 0, 0.5913, 0], ["Cl", "4c", 0.1816, 0.8351, 0.2578], ["Cl", "4c", 0.2243, 0.659, 0.824], ["Cl", "4c", 0.1937, 0.5023, 0.2597]], "relaxed_in": "r²SCAN+rVV10", "starting_structure": "a calculated one from the Alexandria database"}, "ground_state": {"method": "r²SCAN+rVV10", "program": "dft", "energy_above_hull_meV_per_atom": 60, "band_gap_eV": 3.84, "band_gap_with_spin_orbit_eV": 3.82, "magnetic_order": "none"}, "notes_on_the_results": {"notes": ["The remaining notes are on the crystal's structure and ground state.", "The crystal's relaxation moved far from the starting structure."], "on_the_method": {"known_error": "In our tests on ten ionic halides to which it gave 4 to 6 eV, HSE06 was 1.1 to 2.6 eV narrower than the measured band gap."}}, "run_times": {"this_property": ["HSE06 single point with band energies, 2 runs (9 atoms): 7 s (20 k-points, bands at 1 k-point) and 15 s (24 k-points, bands at 4 k-points) on 16 vCPUs.", "HSE06+SOC single point with band energies (9 atoms, 20 k-points, bands at 1 k-point): 37 s on 16 vCPUs (AMD EPYC).", "Together these used 16 vCPU-minutes."]}}